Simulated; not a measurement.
{"formula": "Sc2Re3Al", "space_group": "P6_3/mmc", "property": "orbital make-up of the electronic states", "method": {"name": "r²SCAN, with Löwdin's projections of the states", "program": "our DFT code", "known_error": "In our tests on 61 crystals, our DFT code and VASP agreed within 0.05 eV on a centre and 1 point on a share nine times in ten, but another choice of orbitals often changes a share by 10 to 60% of itself, and typically moves a centre by 0.1 eV, or by 0.3 for an early metal's d and 0.7 for a metal's p."}, "notes": ["Our DFT code projects the states on free atoms' orbitals, made orthogonal by Löwdin's method, and our own script averages over energy, so counts and shares are approximate.", "A shell's centre is the mean energy of the middle 80% of its filled states, over all its element's atoms, and its marks are the means around their 10% and 90% points. Its count includes its share of the bonds, so a formally empty shell has one too.", "Energies are from the Fermi level, and states are counted down to −12 eV, or −17 for Sc 3d and Al 3p. A shell may have gaps between its marks, so its centre is a mean and needn't be a level. Weight in a distant band can pull a mark far out, and the centre too.", "Densities of states are of both spins, and are converged to about 5%, except beside narrow peaks and in dips. Those at the Fermi level are averaged over about 0.1 eV, so beside a steep edge they take in its tail.", "The rest of the states lies in shells that aren't named, such as most elements' outer s, or in no orbital, as between the atoms. Most metals' empty p shells aren't projected on, so their neighbours' counts and shares take in part of that weight.", "The d shell of Sc is wide enough to take in part of the neighbours' states, so its weight in the filled states and at the Fermi level can be too high.", "These states are calculated without spin–orbit coupling, which would split Re 5d."], "structure": {"cell": {"a": 5.22, "c": 8.665}, "sites": [["Sc", "4f", "1/3", "2/3", 0.0664], ["Re", "6h", 0.8292, 0.6584, 0.25], ["Al", "2a", 0, 0, 0]], "relaxed_in": "r²SCAN", "starting_structure": "a calculated one from the Open Quantum Materials Database"}, "values": {"filled_shells": {"Sc 3d": {"electrons_per_atom": 1.8, "centre_eV": -1.78, "lower_mark_eV": -4.5, "upper_mark_eV": -0.3}, "Re 5d": {"electrons_per_atom": 6.0, "centre_eV": -2.72, "lower_mark_eV": -4.8, "upper_mark_eV": -0.8}, "Al 3p": {"electrons_per_atom": 2.4, "centre_eV": -3.28, "lower_mark_eV": -5.8, "upper_mark_eV": -0.7}}, "states_at_the_fermi_level_per_eV_per_atom": 0.62, "mean_states_per_eV_per_atom_in_ranges_from_the_fermi_level": {"−1.5 to 0 eV": 0.76, "−0.3 to 0 eV": 0.7, "0 to 0.3 eV": 0.54, "0 to 1.5 eV": 0.63}, "shares_at_the_fermi_level_percent": {"Re 5d": 36, "Sc 3d": 36, "Al 3p": 9, "the rest": 19}, "states_at_the_fermi_level_per_eV_per_atom_of_its_element": {"Sc 3d": 0.67, "Re 5d": 0.45, "Al 3p": 0.32}}, "ground_state": {"method": "r²SCAN", "program": "our DFT code", "energy_above_hull_meV_per_atom": 0, "magnetic_order": "none"}, "notes_on_the_results": {"notes": ["Within 1.5 eV of the Fermi level the density of states, per eV and atom and averaged over about 0.1 eV, is highest (1.05) at −0.75 eV. Within 1.5 eV of the Fermi level it is lowest (0.41) at +0.45 eV."]}, "run_times": {"this_property": ["Our DFT code, r²SCAN single point with density of states (12 atoms, 256 k-points, 1,800-point k-mesh for the density of states): 17 s on 16 vCPUs (Intel Xeon)."]}}